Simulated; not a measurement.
{"formula": "Li2In2SiSe6", "space_group": "Cc", "property": "the gap and the moments in a hybrid functional", "method": {"name": "a hybrid functional, starting from the crystal as relaxed in r²SCAN+rVV10", "program": "dft", "settings": {"hybrid": "B3LYP"}, "run_in": "B3LYP", "as_run": ["The DFT code calculated the crystal as relaxed in r²SCAN+rVV10, with no atom moved, in B3LYP, which has 20% exact exchange at every range, with parameters fitted to molecules."], "in_general": "Bands and any moments are made self-consistent in the hybrid from the ground state's magnetic order, with atoms held and without spin–orbit coupling. The less a crystal screens, the more exact exchange it needs. In our tests against 125 nonmagnetic solids' measured gaps, HSE06 was mostly nearer where PBE0 gave under 5 eV, which averaged 0.5 too wide. PBE0 was nearer above. Beyond 6.5 eV both fell short. The DFT code gives the levels and the moments, and our own scripts find the band edges among them."}, "notes": ["The DFT code calculated the crystal as relaxed in r²SCAN+rVV10, with no atom moved, in B3LYP, which has 20% exact exchange at every range, with parameters fitted to molecules."], "structure": {"cell": {"a": 12.67, "b": 7.368, "c": 12.614, "beta": 109.92}, "sites": [["Li", "4a", 0, 0.1016, 0], ["Li", "4a", 0.2102, 0.3007, 0.6654], ["In", "4a", 0.0222, 0.4035, 0.3127], ["In", "4a", 0.3441, 0.0674, 0.0095], ["Si", "4a", 0.2749, 0.2328, 0.2516], ["Se", "4a", 0.0178, 0.2544, 0.4978], ["Se", "4a", 0.1979, 0.2638, 0.0627], ["Se", "4a", 0.2044, 0.0191, 0.8029], ["Se", "4a", 0.2305, 0.4795, 0.335], ["Se", "4a", 0.3959, 0.2364, 0.6222], ["Se", "4a", 0.4635, 0.2485, 0.3021]], "relaxed_in": "r²SCAN+rVV10", "starting_structure": "a measured one from the Crystallography Open Database"}, "values": {"band_gap_by_B3LYP_in_eV": 2.79}, "notes_on_the_results": {"notes": ["Band gap (B3LYP): 2.79 eV, direct, at Γ. r²SCAN+rVV10's own gap is 1.95 eV, and direct."]}, "run_times": {"this_calculation": ["B3LYP single point with band energies (22 atoms, 24 k-points, bands at 2 k-points): 86 s on 32 vCPUs (AMD EPYC)."]}}